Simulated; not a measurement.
{"formula": "LaHO", "space_group": "P4/nmm", "property": "Seebeck coefficient against doping and temperature", "of": {"carriers": "holes"}, "method": {"name": "Boltzmann equation at a constant relaxation time, on HSE06's bands with spin–orbit coupling, as our own script fitted them to its levels and r²SCAN's", "program": "The DFT code and BoltzTraP2 26.3.1", "known_error": "In our only tests with gaps over 1 eV in r²SCAN, on three oxides and TiCoSb, whose gaps reach 2.2 eV, it fell short of all 14 measured coefficients, typically by a third. Our checks add no k-points between the lines that a note describes, so a value can occasionally be off by several times what they show, above all where many bands cross near an edge, as in a supercell."}, "notes": ["Each mass is that of one parabolic band with as many holes and the same conductivity or Seebeck coefficient.", "The values without an axis are for grains of all orientations side by side.", "While one sign of carrier conducts, the coefficient depends on how the relaxation time changes with energy, and not on its length. The second set of values has scattering in proportion to the density of states, which in doped crystals missed measurements by more, nearly always falling short, and sometimes had the wrong sign.", "The highest power factor is sought among the dopings of 10¹⁷ to 10²¹ per cm³ that give the coefficient the carriers' own sign, and leave the Fermi level within 0.5 eV of the gap.", "Doping only moves the Fermi level in the static crystal's bands, which is crude at 10²¹ per cm³. Phonon drag and polarons are left out, and whether the crystal can be so doped or so heated isn't calculated.", "The remaining notes are on the crystal's structure and ground state.", "The gap in r²SCAN is typically 20 to 30% too narrow, by our tests."], "values": {"net_doping_per_cm3": [1e+18, 1e+19, 1e+20, 1e+21], "seebeck_coefficient_microvolt_per_K": {"300 K": [475, 281, 112, null], "600 K": [573, 376, 191, 66], "900 K": [638, 440, 249, 93]}, "seebeck_coefficient_with_scattering_by_density_of_states_microvolt_per_K": {"300 K": [422, 229, 66, null], "600 K": [508, 311, 124, -18], "900 K": [564, 366, 173, 7]}, "seebeck_coefficient_by_axis_microvolt_per_K": {"a": {"300 K": [478, 283, 116, null], "600 K": [582, 386, 202, null], "900 K": [651, 453, 263, 106]}, "c": {"300 K": [472, 277, 107, 9], "600 K": [560, 363, 175, 34], "900 K": [616, 418, 225, 64]}}, "conductivity_over_relaxation_time_1e18_per_ohm_m_s": {"300 K": [0.03, 0.3, 2.7, 14], "600 K": [0.024, 0.24, 2.2, 12], "900 K": [0.018, 0.18, 1.7, 10]}, "conductivity_over_relaxation_time_by_axis_1e18_per_ohm_m_s": {"a": {"300 K": [0.025, 0.25, 2.3, 15], "600 K": [0.021, 0.21, 2.0, 13], "900 K": [0.017, 0.17, 1.6, 11]}, "c": {"300 K": [0.04, 0.39, 3.5, 13], "600 K": [0.03, 0.3, 2.7, 11], "900 K": [0.021, 0.21, 1.9, 9.3]}}, "fermi_level_below_the_valence_band_top_eV": {"300 K": [-0.08, -0.02, 0.08, 0.27], "600 K": [-0.22, -0.1, 0.04, 0.25], "900 K": [-0.4, -0.22, -0.03, 0.21]}, "conductivity_mass_in_electron_masses": {"300 K": [0.94, 0.95, 1.1, 2.0], "600 K": [1.2, 1.2, 1.3, 2.3], "900 K": [1.6, 1.6, 1.7, 2.7]}, "seebeck_mass_in_electron_masses": {"300 K": [0.87, 0.87, 0.89, null], "600 K": [0.93, 0.93, 0.95, 1.1], "900 K": [1.0, 1.0, 1.0, 1.1]}, "highest_power_factor_over_relaxation_time_1e10_W_per_m_K2_s": {"300 K": null, "600 K": 8.4, "900 K": 12}, "doping_at_that_power_factor_per_cm3": {"300 K": null, "600 K": 2e+20, "900 K": 3e+20}, "seebeck_coefficient_at_that_power_factor_microvolt_per_K": {"300 K": null, "600 K": 151, "900 K": 166}, "gap_of_these_bands_eV": 3.41}, "structure": {"origin_choice": 2, "cell": {"a": 8.074, "c": 5.713}, "sites": [["La", "2a", 0.75, 0.25, 0], ["La", "2c", 0.25, 0.25, 0.0581], ["La", "4e", 0, 0, 0.5], ["O", "8i", 0.25, 0.5139, 0.2588], ["H", "8i", 0.25, 0.0189, 0.7572]], "relaxed_in": "r²SCAN", "starting_structure": "a calculated one from the Materials Project"}, "ground_state": {"method": "r²SCAN", "program": "dft", "energy_above_hull_meV_per_atom": 0, "magnetic_order": "none"}, "notes_on_the_results": {"notes": ["The bands are r²SCAN's, corrected by a fit to HSE06's own levels at 35 k-points. Near the edges the fit misses a point that is left out of it by about 3 meV, on average.", "The bands have a gap of 3.41 eV, against a gap of 2.77 eV in r²SCAN with spin–orbit coupling. HSE06 places f bands only roughly, so these results would be unreliable if the narrow f bands of La lay near a band edge, which this calculation doesn't tell.", "Within 0.3 eV of their top, the valence bands have maxima at Z (one valley). Valleys with a barrier of under 15 meV between them count as one. Where two bands cross, the interpolation can make the crossing look like a valley.", "The sums count the calculated bands' states within 1.2 eV of the band edges, with BoltzTraP2's limit on the Fermi function's argument (fd._FD_XMAX) set to 60. For the second set, our script finds the mean squared velocity at each energy in bins of 0.005 meV, on up to eight randomly shifted k-meshes.", "BoltzTraP2 interpolated the bands from 293 k-points that symmetry leaves distinct, and misses further points near the edges by about 1 meV. The crystal's lattice planes lie up to 8.1 Å apart, so each k-point near a band edge was put on a line of 20 across the zone, at right angles to those planes. As a check, the sums were repeated with lines of half as many, with other random shifts. That changes the given tables of Seebeck coefficients and conductivities by 5% or less, with a coefficient's size taken as at least 86 μV/K and at most 500. Any that it changes by over 5%, or doesn't give, is null, as is an axis's coefficient wherever its conductivity is. So is any mass or power factor that rests on one, or itself changes by over 10%, or whose best doping isn't settled."]}, "run_times": {"this_property": ["r²SCAN+SOC single point with band energies, 3 runs (24 atoms, 24 k-points): from 18 s (bands at 24 k-points) to 95 s (bands at 72 k-points) on 16 vCPUs, summing to 2.2 min.", "Gaussian-process model of a hybrid's correction to the bands, 3 runs: 1 s each on 4 vCPUs (AMD EPYC), summing to 3 s.", "HSE06+SOC single point with band energies, 2 runs (24 atoms, 8 k-points, light settings): 4.4 min (bands at 12 k-points) and 4.7 min (bands at 18 k-points) on 16 vCPUs (Intel Xeon).", "r²SCAN+SOC single point with band energies, 3 runs (24 atoms, 24 k-points): from 74 s (bands at 80 k-points) to 2.7 min (bands at 79 k-points) on 16 vCPUs (Intel Xeon), summing to 6.5 min.", "BoltzTraP2, band interpolation and Boltzmann transport, 2 runs (24 atoms, 9 bands): 13 s (138 irreducible k-points) and 14 s (293 irreducible k-points) on 4 vCPUs (AMD EPYC).", "BoltzTraP2, band interpolation and search for valleys (24 atoms, 9 bands, 60 irreducible k-points): 2 s on 4 vCPUs (AMD EPYC).", "Together these used 4.8 vCPU-hours."]}}